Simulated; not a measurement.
{"formula": "Y3Ga4Ge2", "space_group": "P-62m", "property": "optical response and colour of a metal", "method": {"name": "r²SCAN", "program": "dft", "known_error": "In our tests on 21 metals, its reflectance near 633 nm missed the measured one by 4 percentage points in the median, but by 19 to 28 in copper, TiN and AuAl₂, and in an earlier test by 38 in VN."}, "notes": ["The spectrum is that of independent particles, without local fields or spin–orbit coupling. The free electrons' damping isn't calculated, but taken as 0.1 eV. The transitions between bands are smeared by 0.1 eV, and their lifetimes, which would smooth peaks and dips, are left out.", "A reflectance is a flat surface's at normal incidence, and the colour is that of its mirror reflection in daylight. They and ε are means over polarisations. The film is free-standing and has that mean ε, and the sunlight is AM1.5G. The sphere is far smaller than the wavelength, and a value for a range is a mean over photon energy. The dip is the lowest clear local minimum from 390 to 750 nm, and its place is only rough.", "The lowest plasmon is taken as the first energy at which ε₁ rises through zero with an ε₂ under 2, or under 5 if that zero is sharp. The strongest peak of energy loss can lie far higher. Over 8 eV ε₁ often grazes zero, so the plasmon can be many eV wide, and another zero could have counted. Its energy hasn't been tested against measurement."], "values": {"unscreened_plasma_energy_of_free_electrons_eV": 2.91, "least_unscreened_plasma_energy_over_polarisations_eV": 2.42, "polarisation_of_plasmon_and_onset": "across c", "lowest_plasmon_eV": 14.6, "interband_onset_eV": null, "reflectance_percent": {"450 nm": 59, "550 nm": 55, "633 nm": 62, "650 nm": 63}, "permittivity_at_633_nm": {"ε1": -5.2, "ε2": 26}, "dip_in_reflectance": {"wavelength_nm": 520, "reflectance_percent": 53}, "interband_ε2": {"0.5 eV": 44, "0.75 eV": 45, "1 eV": 64, "1.25 eV": 48, "1.5 eV": 42, "2 eV": 24, "3 eV": 21, "5 eV": 6.2}, "plasmonic_quality_−ε1/ε2_at_633_nm": 0.2, "colour_CIELAB": {"L*": 80, "a*": 6, "b*": -2, "C*": 6}, "sunlight_absorbed_by_an_opaque_piece_percent": 38, "daylight_through_a_10_nm_film_percent": 20, "width_of_hyperbolic_range_eV": 0.0, "absorption_of_a_small_sphere_in_water_um2_per_um3": {"400 to 700 nm": 11, "700 to 1350 nm": 3.3}, "mean_interband_ε2_from_800_to_2500_nm": 50}, "structure": {"cell": {"a": 7.153, "c": 4.125}, "sites": [["Y", "3f", 0.3891, 0, 0], ["Ga", "1a", 0, 0, 0], ["Ga", "3g", 0.7402, 0, 0.5], ["Ge", "2d", "1/3", "2/3", 0.5]], "relaxed_in": "r²SCAN", "starting_structure": "a calculated one from the Alexandria database"}, "ground_state": {"method": "r²SCAN", "program": "dft", "energy_above_hull_meV_per_atom": 99, "magnetic_order": "none"}, "notes_on_the_results": {"notes": ["The free electrons' plasma energy is 2.91 eV (3.1 across c and 2.4 along c). The plasmon is given for light polarised across c, where the crystal conducts best. That polarisation's ε₁ first rises through zero at 0.41 eV, but with an ε₂ of 50 that is too damped to count as a plasmon. The lowest zero that is sharp, or has little loss, is the plasmon at 14.60 eV.", "Up to 8 eV, the mean ε₂ of the transitions between bands has a local peak of 64 at 1.0 eV. For light polarised across c, the ε₂ of the transitions between bands is already over 1 at 0.3 eV, the lowest energy that is looked at, so no onset is given. A clear window, in which it stays under 1 just above the plasmon, is looked for only where the plasmon lies under 5 eV.", "The absorption of a small sphere of it in water has no strong, clear peak between 0.5 and 5 eV, but rises to 70 μm² per μm³ by 5 eV. The sphere's plasmon needs ε₁ near −3.5 and a small ε₂.", "From 1.14 eV to 1.47 eV, ε₁ is negative for one polarisation and positive for another, and that is the widest of several such stretches. But to count as hyperbolic it has to be larger in size than ε₂ in both, and no such range is 0.05 eV wide. Within that stretch it comes nearest at 1.39 eV, where ε is 4.9 + 50i across c and −4.3 + 41i along c.", "The remaining notes are on the crystal's structure and ground state.", "Another structure of this formula, one from Alexandria in space group C2/m, lies 99 meV per atom below the crystal."]}, "run_times": {"this_property": ["r²SCAN single point with independent-particle optics (9 atoms, 396 k-points, 125 bands, k·p interpolation between the k-points): 2.1 min on 4 vCPUs (Intel Xeon)."]}}